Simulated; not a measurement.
{"formula": "Na3OsH7", "space_group": "P4_2/mnm", "property": "lattice thermal conductivity", "of": {"temperature_K": 300}, "method": {"name": "the phonons' Boltzmann equation with three-phonon, four-phonon and isotope scattering, and wave-like tunnelling between branches, on forces from r²SCAN", "program": "The DFT code, phono3py 4.13 and FourPhonon 1.3, with our own scripts for the force constants", "known_error": "In our tests near 300 K, some in PBEsol, crystals that were too anharmonic for this method or had imaginary modes came out at 0.3 to 4 times the measured value."}, "notes": ["The crystal is taken as perfectly ordered, and any mixing of its elements on one kind of site, as in a solid solution, would usually lower the conductivity, and greatly if their masses differ widely.", "An element's sites are numbered in the order in which the structure lists them.", "Wavevectors q are in the reciprocal axes of the conventional cell.", "The values leave out spin–orbit coupling.", "The remaining notes are on the crystal's structure and ground state.", "The gap in r²SCAN is typically 20 to 30% too narrow, by our tests.", "With spin–orbit coupling a gap in r²SCAN is usually too narrow, so it needn't be nearer the real one than the gap without."], "caution": "Some of these results are doubtful; see the notes after them.", "values": {"conductivity_W_per_m_K": null}, "structure": {"cell": {"a": 9.504, "c": 5.251}, "sites": [["Na", "4f", 0.117, 0.117, 0], ["Na", "8i", 0.2003, 0.4669, 0], ["Os", "4g", 0.2014, 0.7986, 0], ["H", "4g", 0.3256, 0.6744, 0], ["H", "8i", 0.0684, 0.675, 0], ["H", "8j", 0.2586, 0.2586, 0.2029], ["H", "8j", 0.3972, 0.3972, 0.3033]], "relaxed_in": "r²SCAN", "starting_structure": "a calculated one from the Materials Project"}, "ground_state": {"method": "r²SCAN", "program": "dft", "energy_above_hull_meV_per_atom": 0, "magnetic_order": "none"}, "notes_on_the_results": {"notes": ["The conductivity isn't settled, since the calculation gives its phonons a mean width of 14.9% of their frequencies, which is too wide for the method, whose limit is 8%. That width may be the method's error, since the crystal has stiff bonds, with phonons up to 2182 cm⁻¹, and where such bonds swing, as in a molecular ion, this method can overstate four-phonon scattering. Without four-phonon scattering, whose calculated rates are unsure once they are so high, the mean width would be 5.1%. The fitted force constants give no imaginary phonon.", "The solution itself came to 1.15 W/(m K), as a mean over directions. That and the figures below may be far off, and count as no values. In our tests, crystals that were too anharmonic mostly came out at 0.4 to 0.9 times their measured conductivities, but CuI at 4 times. The force constants were fitted to the forces in 32 randomly displaced supercells, with Born charges found by perturbation theory with r²SCAN.", "By direction, the solution came to 1.05 W/(m K) in the plane of a and b, and 1.33 along c.", "The heat capacity is 2.04 MJ/(m³ K). In displacements as large as classical thermal motion's, the cubic forces are 21% of the harmonic ones. The strongest bonds set that figure, which says little of a loosely held atom. Over all the modes, most of which carry little heat, the phonons' widths are on average 14.9% of their frequencies, and would be 5.1% without four-phonon scattering. Four-phonon collisions make 30% of the scattering of those that carry the heat.", "Half of the heat is carried by phonons below 46 cm⁻¹, and nine tenths below 122, in a spectrum that reaches 2182 and whose widest gap runs from 1070 to 1517. Half is carried by free paths of over 6.8 nm, in modes that hold 0.95% of the heat capacity. Half is carried by phonons that are faster than 1.8 km/s, and half by those that live longer than 3.2 ps. These medians follow whichever modes still carry the heat, so more scattering can raise them.", "By frequency, 40% of the heat is carried below 40 cm⁻¹, and from there, in steps of 20 cm⁻¹, the shares are 33, 11, 5, 2, 1, 3 and 2%, with 5% above 180. By branch, counted from the lowest at each wavevector, the first 6 carry 30, 20, 7, 11, 9 and 2%, and the other 126 together 23%.", "These are the 8 modes with the largest shares of the heat on this mesh of 63 wavevectors, each with its number of equivalent wavevectors, its frequency, speed and lifetime, and their joint share: branch 1 at q = (1/3, 0, 0), ×4, 23 cm⁻¹, 1.8 km/s, 28 ps, 15.4%; branch 2 at q = (1/3, 0, 1/7), ×8, 36 cm⁻¹, 2.1 km/s, 5.6 ps, 6.6%; branch 4 at q = (0, 0, 1/7), ×2, 36 cm⁻¹, 3.8 km/s, 8.2 ps, 6.5%; branch 5 at q = (1/3, 0, 0), ×4, 47 cm⁻¹, 3.6 km/s, 2.9 ps, 6.4%; branch 2 at q = (1/3, 1/3, 1/7), ×8, 46 cm⁻¹, 2.3 km/s, 4.4 ps, 5.5%; branch 1 at q = (1/3, 0, 1/7), ×8, 30 cm⁻¹, 1.9 km/s, 3.5 ps, 3.4%; branch 1 at q = (1/3, 1/3, 1/7), ×8, 40 cm⁻¹, 1.8 km/s, 3.8 ps, 2.9%; branch 2 at q = (0, 0, 1/7), ×2, 20 cm⁻¹, 2.2 km/s, 9.7 ps, 2.6%. The modes nearest Γ also stand for the longer waves that the mesh misses, so their shares, and those of the lowest frequencies, depend on the mesh. The four-phonon rates are sampled at random, so the lifetime and share of a mode that is scattered mostly that way can be far off.", "It would be 52% higher without four-phonon scattering, 1% higher with one isotope of each element, and 1% higher by relaxation times. Tunnelling between modes gives 40% of it, or 0.46 W/(m K), which is left out of the shares of the heat above. Our own correction for the longest sound waves, which phono3py's mesh samples poorly, gives 13% of the conductivity. In grains of 100 nm, whose walls scatter every phonon, it is 1.05 W/(m K), or 91% as much. That includes 0.46 W/(m K) of tunnelling, which was calculated again with the walls' scattering added to the modes' widths. Of the heat in those grains, tunnelling aside, half is carried below 46 cm⁻¹ and nine tenths below 140, and the lowest three branches carry 53%. With tunnelling, the conductivity within such a grain is 0.96 W/(m K) along a, 0.96 along b and 1.24 along c. Tunnelling isn't calculated again for the mean values without four-phonon scattering and with one isotope of each element, but is held at 0.46 W/(m K).", "By the fitted force constants, the lowest optical mode at Γ is 22 cm⁻¹, moving the atoms mostly perpendicular to c, with 74% of its kinetic energy on Os and 24% on Na (16% on Na2); and the lowest mode of the waves that double the cell, at X, is 32 cm⁻¹, moving the atoms mostly perpendicular to c, with 73% of its kinetic energy on Os and 24% on Na (17% on Na2). Under 40 cm⁻¹ the fit can be off by tens of cm⁻¹, and can hide a weak instability. A mode can be low because its atoms are heavy, so these shares needn't show which atom is held most loosely.", "At 300 K its phonons are strongly damped. Heat then also shifts their frequencies, which is left out, and can change the value by a third or more. The widths and the four-phonon share may be too high, and the conductivity too low, since the crystal has stiff bonds, with phonons up to 2182 cm⁻¹, and where such bonds swing, as in a molecular ion, this method can overstate four-phonon scattering. Hydrogen's zero-point motion is large, and its effect on the force constants is left out. In our test, r²SCAN gave LiH 1.5 times its measured conductivity, and NaH 3 times a pressed pellet's.", "A separate calculation of its harmonic spectrum, by frozen waves, found no imaginary mode at its own wavevectors."]}, "run_times": {"this_property": ["Drawing of randomly displaced supercells: 4 s on 4 vCPUs (AMD EPYC).", "r²SCAN single point, 36 runs: from 15 s (176 atoms, 4 k-points) to 47 s (220 atoms, 9 k-points) on 16 vCPUs (AMD EPYC), summing to 14 min.", "r²SCAN DFPT permittivity and Born charges with their ground state (44 atoms, 24 k-points, further k-points of its own for the field's response): 18 s on 16 vCPUs (AMD EPYC).", "phono3py and FourPhonon, phonon Boltzmann transport with three-phonon scattering and randomly sampled four-phonon processes, after a fit of force constants to given forces (44 atoms, 63 three-phonon q-points): 3.1 min on 16 vCPUs (Intel Xeon).", "Together these used 4.6 vCPU-hours."]}}